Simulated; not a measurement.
{"material": "amorphous Al₀.₅Si₀.₅N₁.₁₇ on Si", "family": "amorphous insulators on silicon, germanium and other cubic channels", "design": {"channel": "Si", "host": "Al", "guest": "Si", "share": 0.5, "nitrogen": 1}, "what": "one cell of amorphous Al₀.₅Si₀.₅N₁.₁₇", "formula": "Al30N70Si30", "method": "Quenched from the melt with the learned potential PET-MAD, which also gave the vibrations, and relaxed with its cell in r²SCAN (our DFT code). The gap with vibrations is from one snapshot, so its difference from the gap at rest is noisy. A gap is at Γ. It passes over one filled level for every 20 anions, and up to as many empty ones that are spread over fewer than ten atoms. The optical permittivity is from r²SCAN in VASP.", "check_against_measurements": {"summary": "This method failed its check, against internal photoemission from one group on 12 channels and photoemission from seven groups on silicon. Between channels, a change in the insulator's conduction edge over the channel's valence edge was 0.68 eV off (root mean square), where 0.5 was allowed and predicting no change gives 0.70. A change of insulator was 0.69 eV off for electrons, against 0.64, and 0.87 for holes, against 0.92. Without silica, both were about twice as far off as predicting no change. Against internal photoemission, the conduction edges of insulators other than silica lay 0.5 eV too low on silicon, on average, and 0.5 eV too high on germanium. Barriers for holes were 0.7 eV too high on average, and Al₂O₃'s and HfO₂'s on silicon 0.9 to 2.3 eV too high. Nine of the alloy channels weren't compared, SiGe among them. The channel's gap, which the barrier for electrons subtracts, is unchecked, as are the density, the permittivity and the bonds.", "properties": {}}, "caveats": ["By our own rule, a cell is partly crystallised if its cations' strongest Bragg peak is over half a perfect crystal's. Glassy ones have 0.15 to 0.4 of it, and some lie between.", "The hybrid's gaps of these glasses can miss those of real films by about 2 eV either way. Silica's is 9.9 eV against a measured 8.9 (Afanas'ev and Stesmans, 2000)."], "quench_ps": 13.8, "partly_crystallised": false, "density_g_cm3": 2.659, "optical_permittivity_zz": 3.781, "gap_ev": {"r2scan": 2.968, "hse06": 3.803, "dielectric_dependent_pbe0": 4.664, "dielectric_dependent_pbe0_with_vibrations": 4.451}, "cations": {"Al": {"anions_around": 3.9, "median_bond_angstrom": 1.879}, "Si": {"anions_around": 3.9, "median_bond_angstrom": 1.74}}, "largest_force_left_ev_angstrom": 0.039, "structure_from_learned_potential": {"lattice_angstrom": [[11.829, 0.0, 0.0], [0.0, 11.829, 0.0], [0.0, 0.0, 11.829]], "sites_fractional": [["Si", 0.1722, 0.5445, 0.3471], ["N", 0.4354, 0.5015, 0.1498], ["N", 0.3643, 0.036, 0.855], ["N", 0.9173, 0.9975, 0.5892], ["Al", 0.9642, 0.2868, 0.6245], ["N", 0.2149, 0.4017, 0.3542], ["N", 0.8821, 0.8039, 0.9899], ["Si", 0.9975, 0.0081, 0.2257], ["N", 0.7053, 0.9503, 0.0688], ["Al", 0.7591, 0.9183, 0.212], ["Si", 0.5306, 0.3391, 0.4001], ["Si", 0.2974, 0.5131, 0.1274], ["Si", 0.2521, 0.3164, 0.2494], ["Al", 0.5671, 0.6489, 0.616], ["Al", 0.1665, 0.9017, 0.0957], ["Al", 0.9482, 0.496, 0.0398], ["N", 0.8144, 0.4785, 0.9756], ["N", 0.8902, 0.9959, 0.8188], ["Al", 0.7954, 0.3257, 0.4453], ["Al", 0.6042, 0.7095, 0.1892], ["N", 0.2151, 0.5969, 0.7689], ["N", 0.2377, 0.6106, 0.2276], ["N", 0.4342, 0.301, 0.9637], ["N", 0.0336, 0.567, 0.3499], ["Al", 0.3986, 0.0989, 0.7261], ["Si", 0.591, 0.9582, 0.3488], ["N", 0.6838, 0.011, 0.6665], ["Si", 0.6892, 0.5315, 0.384], ["N", 0.8011, 0.2512, 0.2795], ["N", 0.133, 0.0217, 0.7029], ["N", 0.6591, 0.3955, 0.438], ["Al", 0.664, 0.204, 0.7736], ["N", 0.6623, 0.3263, 0.081], ["N", 0.4553, 0.2492, 0.4872], ["Si", 0.1748, 0.1132, 0.5951], ["Al", 0.3384, 0.7556, 0.2714], ["N", 0.4782, 0.7069, 0.8842], ["Si", 0.5618, 0.9347, 0.607], ["N", 0.9118, 0.8864, 0.2051], ["N", 0.2186, 0.3786, 0.8659], ["Al", 0.1645, 0.7489, 0.7469], ["Si", 0.8054, 0.1186, 0.3479], ["N", 0.0565, 0.1805, 0.5424], ["N", 0.1068, 0.971, 0.9638], ["N", 0.4534, 0.4744, 0.8019], ["N", 0.2821, 0.1946, 0.657], ["Al", 0.2268, 0.0658, 0.3156], ["N", 0.0511, 0.4863, 0.9292], ["Si", 0.5424, 0.5715, 0.8604], ["N", 0.2546, 0.7981, 0.6217], ["N", 0.6705, 0.0865, 0.8834], ["N", 0.2408, 0.3826, 0.1239], ["Si", 0.6212, 0.0493, 0.015], ["N", 0.5037, 0.0924, 0.0783], ["Si", 0.5871, 0.7543, 0.3983], ["N", 0.1397, 0.9761, 0.2305], ["Si", 0.0626, 0.3537, 0.8651], ["Al", 0.0913, 0.1269, 0.0149], ["N", 0.6456, 0.3349, 0.8453], ["N", 0.8951, 0.6266, 0.1424], ["Al", 0.9098, 0.1517, 0.8352], ["Al", 0.4604, 0.1414, 0.2236], ["Si", 0.1842, 0.5257, 0.8888], ["N", 0.0596, 0.3437, 0.7228], ["N", 0.452, 0.46, 0.384], ["N", 0.8104, 0.1612, 0.4885], ["N", 0.4687, 0.0306, 0.3332], ["Al", 0.9429, 0.5097, 0.4596], ["Al", 0.5154, 0.4, 0.0619], ["N", 0.9572, 0.4143, 0.175], ["N", 0.6943, 0.8509, 0.8567], ["Al", 0.9825, 0.8818, 0.9033], ["Si", 0.4006, 0.2806, 0.615], ["N", 0.9886, 0.1287, 0.1391], ["Si", 0.5945, 0.7624, 0.8052], ["N", 0.4102, 0.6446, 0.6144], ["Si", 0.0023, 0.9513, 0.7026], ["Si", 0.7009, 0.4021, 0.9571], ["N", 0.7064, 0.0323, 0.3059], ["Al", 0.3838, 0.1242, 0.9783], ["Al", 0.2772, 0.3075, 0.9904], ["Al", 0.3796, 0.7745, 0.7289], ["N", 0.322, 0.8051, 0.4158], ["N", 0.6748, 0.7214, 0.0578], ["N", 0.5872, 0.8807, 0.4743], ["N", 0.9069, 0.3851, 0.5284], ["Si", 0.7374, 0.9785, 0.8075], ["N", 0.0286, 0.8242, 0.7626], ["N", 0.8284, 0.5282, 0.3609], ["N", 0.6369, 0.5549, 0.247], ["Al", 0.3003, 0.9132, 0.5247], ["Si", 0.9614, 0.0921, 0.4875], ["N", 0.491, 0.2369, 0.7262], ["Al", 0.3461, 0.5329, 0.7051], ["Si", 0.3043, 0.7017, 0.5194], ["N", 0.5521, 0.2642, 0.2742], ["N", 0.2406, 0.1641, 0.0196], ["Si", 0.4916, 0.5442, 0.2744], ["Si", 0.4984, 0.3406, 0.837], ["N", 0.5303, 0.8242, 0.6917], ["Si", 0.6762, 0.2859, 0.2113], ["N", 0.5988, 0.5089, 0.9797], ["N", 0.6313, 0.6295, 0.7575], ["N", 0.2721, 0.8167, 0.8457], ["N", 0.0064, 0.2315, 0.9213], ["N", 0.309, 0.1888, 0.2678], ["N", 0.2551, 0.5966, 0.0079], ["N", 0.4786, 0.6919, 0.2924], ["N", 0.6369, 0.6417, 0.4729], ["Al", 0.2218, 0.9699, 0.8458], ["Al", 0.3468, 0.7451, 0.9608], ["Al", 0.9339, 0.2652, 0.1824], ["N", 0.2404, 0.5863, 0.466], ["Si", 0.9394, 0.7682, 0.1177], ["N", 0.3003, 0.7986, 0.1129], ["N", 0.3225, 0.4034, 0.6171], ["Si", 0.1956, 0.6911, 0.1108], ["N", 0.2458, 0.053, 0.4729], ["N", 0.4383, 0.0132, 0.594], ["N", 0.9424, 0.0664, 0.3496], ["N", 0.8229, 0.1962, 0.7107], ["N", 0.081, 0.7651, 0.0973], ["Al", 0.7385, 0.5832, 0.0606], ["Al", 0.3189, 0.4516, 0.466], ["N", 0.6441, 0.8281, 0.2813], ["Si", 0.9265, 0.5342, 0.2529], ["Al", 0.2108, 0.3331, 0.711], ["Si", 0.7995, 0.0854, 0.6155], ["Al", 0.4103, 0.1009, 0.4609], ["Si", 0.7414, 0.829, 0.9937]]}, "structure_after_r2scan": {"lattice_angstrom": [[11.765, -0.018, 0.076], [-0.018, 11.801, -0.022], [0.076, -0.022, 11.844]], "sites_fractional": [["Si", 0.172, 0.5454, 0.3477], ["N", 0.4349, 0.4964, 0.1507], ["N", 0.3667, 0.0368, 0.8548], ["N", 0.9185, 0.9961, 0.5888], ["Al", 0.9617, 0.287, 0.6249], ["N", 0.2147, 0.4026, 0.3538], ["N", 0.8834, 0.8035, 0.9899], ["Si", 0.9979, 0.0079, 0.226], ["N", 0.7072, 0.9525, 0.0671], ["Al", 0.7586, 0.9199, 0.2104], ["Si", 0.5296, 0.3387, 0.3988], ["Si", 0.2972, 0.5119, 0.1275], ["Si", 0.2496, 0.3162, 0.2482], ["Al", 0.5683, 0.6519, 0.6158], ["Al", 0.1673, 0.9018, 0.0951], ["Al", 0.9475, 0.497, 0.042], ["N", 0.8151, 0.4788, 0.9765], ["N", 0.8911, 0.9962, 0.8183], ["Al", 0.7959, 0.3272, 0.4442], ["Al", 0.6026, 0.7107, 0.1887], ["N", 0.2147, 0.5961, 0.7698], ["N", 0.2381, 0.6112, 0.2275], ["N", 0.4339, 0.2992, 0.9627], ["N", 0.0335, 0.5697, 0.3502], ["Al", 0.3987, 0.0997, 0.7256], ["Si", 0.59, 0.9598, 0.348], ["N", 0.6833, 0.0109, 0.6677], ["Si", 0.688, 0.5328, 0.3828], ["N", 0.8017, 0.2526, 0.2807], ["N", 0.1321, 0.0231, 0.7043], ["N", 0.6587, 0.3954, 0.4344], ["Al", 0.6658, 0.2041, 0.7725], ["N", 0.6642, 0.3235, 0.0801], ["N", 0.4557, 0.2483, 0.4871], ["Si", 0.1744, 0.1131, 0.5955], ["Al", 0.3378, 0.7562, 0.2711], ["N", 0.4796, 0.7061, 0.8851], ["Si", 0.5619, 0.9346, 0.6071], ["N", 0.9114, 0.8864, 0.2051], ["N", 0.218, 0.3774, 0.8654], ["Al", 0.1645, 0.7479, 0.7485], ["Si", 0.8057, 0.1196, 0.3483], ["N", 0.0574, 0.1807, 0.5412], ["N", 0.1065, 0.9705, 0.9642], ["N", 0.4538, 0.4738, 0.8009], ["N", 0.2824, 0.1945, 0.6571], ["Al", 0.2275, 0.0639, 0.317], ["N", 0.0511, 0.4868, 0.931], ["Si", 0.5437, 0.57, 0.86], ["N", 0.2548, 0.7973, 0.6224], ["N", 0.6712, 0.0884, 0.8833], ["N", 0.2374, 0.3825, 0.1234], ["Si", 0.6222, 0.0512, 0.0149], ["N", 0.5025, 0.0916, 0.0784], ["Si", 0.5841, 0.7559, 0.3965], ["N", 0.1403, 0.9745, 0.2313], ["Si", 0.0616, 0.3531, 0.8675], ["Al", 0.0909, 0.1264, 0.016], ["N", 0.6474, 0.3352, 0.8437], ["N", 0.8939, 0.627, 0.1431], ["Al", 0.9111, 0.1527, 0.8356], ["Al", 0.4586, 0.1414, 0.2234], ["Si", 0.1848, 0.525, 0.8899], ["N", 0.0577, 0.3386, 0.7255], ["N", 0.4517, 0.46, 0.3838], ["N", 0.8096, 0.1605, 0.4896], ["N", 0.4663, 0.0304, 0.3334], ["Al", 0.9427, 0.5109, 0.4606], ["Al", 0.5157, 0.3958, 0.0619], ["N", 0.9583, 0.4161, 0.1765], ["N", 0.6947, 0.8512, 0.857], ["Al", 0.9831, 0.8823, 0.9031], ["Si", 0.4013, 0.281, 0.615], ["N", 0.989, 0.1289, 0.1414], ["Si", 0.5954, 0.7615, 0.805], ["N", 0.4104, 0.6446, 0.6146], ["Si", 0.002, 0.951, 0.703], ["Si", 0.7016, 0.4022, 0.9562], ["N", 0.7051, 0.0354, 0.3041], ["Al", 0.3851, 0.1261, 0.9774], ["Al", 0.2755, 0.3064, 0.9903], ["Al", 0.3798, 0.7738, 0.7273], ["N", 0.323, 0.8048, 0.4163], ["N", 0.6746, 0.7216, 0.058], ["N", 0.5877, 0.8824, 0.4735], ["N", 0.9065, 0.3854, 0.5285], ["Si", 0.7376, 0.9791, 0.8083], ["N", 0.0278, 0.8232, 0.7619], ["N", 0.8284, 0.5315, 0.3636], ["N", 0.6383, 0.5554, 0.2446], ["Al", 0.2997, 0.9125, 0.5258], ["Si", 0.9622, 0.0917, 0.4869], ["N", 0.4927, 0.2376, 0.7243], ["Al", 0.3468, 0.5327, 0.7053], ["Si", 0.3051, 0.7013, 0.5198], ["N", 0.5506, 0.2639, 0.2729], ["N", 0.2405, 0.1629, 0.0202], ["Si", 0.4915, 0.5429, 0.273], ["Si", 0.4994, 0.3406, 0.8359], ["N", 0.5329, 0.8215, 0.6899], ["Si", 0.6766, 0.2869, 0.2115], ["N", 0.5978, 0.5073, 0.9795], ["N", 0.6327, 0.629, 0.7561], ["N", 0.2732, 0.8167, 0.8453], ["N", 0.0035, 0.2322, 0.9265], ["N", 0.3065, 0.189, 0.2673], ["N", 0.2565, 0.5956, 0.0082], ["N", 0.4775, 0.6909, 0.2904], ["N", 0.6339, 0.644, 0.4706], ["Al", 0.2233, 0.9705, 0.8469], ["Al", 0.3477, 0.7466, 0.9602], ["Al", 0.9343, 0.2666, 0.1816], ["N", 0.2393, 0.5864, 0.4668], ["Si", 0.9393, 0.768, 0.1175], ["N", 0.3013, 0.7993, 0.1121], ["N", 0.322, 0.4037, 0.6164], ["Si", 0.1967, 0.691, 0.1109], ["N", 0.2465, 0.0522, 0.474], ["N", 0.4377, 0.0119, 0.5946], ["N", 0.942, 0.0653, 0.35], ["N", 0.8255, 0.1958, 0.7104], ["N", 0.0817, 0.7644, 0.0974], ["Al", 0.7373, 0.5822, 0.0634], ["Al", 0.3176, 0.4514, 0.4657], ["N", 0.6419, 0.8305, 0.2795], ["Si", 0.9263, 0.5367, 0.2544], ["Al", 0.2099, 0.3321, 0.7109], ["Si", 0.8006, 0.0841, 0.6158], ["Al", 0.4101, 0.0997, 0.4628], ["Si", 0.7423, 0.8289, 0.9932]]}, "run_times": ["r²SCAN and HSE06 on the channel's crystal in our DFT code (8 atoms): 26 s on 16 vCPUs (Intel Xeon).", "melt, quench and vibrations of the glass with PET-MAD, 6 runs (130 atoms): 1,259 to 3,785 s each on 4 vCPUs (AMD EPYC, Intel Xeon).", "r²SCAN relaxation of the glass in our DFT code, 5 runs (130 atoms): 117 to 394 s each on 16 vCPUs (AMD EPYC, Intel Xeon).", "levels of the glass in our DFT code, once with HSE06 and twice with dielectric-dependent PBE0, 5 runs (130 atoms): 137 to 277 s each on 16 vCPUs (AMD EPYC, Intel Xeon).", "r²SCAN relaxation of the glass in our DFT code, with no result: 255 s on 16 vCPUs (Intel Xeon).", "melt and quench of the insulator on the channel with PET-MAD, 10 runs (259 atoms): 1,031 to 1,644 s each on 16 vCPUs (AMD EPYC, Intel Xeon).", "r²SCAN relaxation of the stack in our DFT code, 10 runs (259 atoms): 80 to 393 s each on 16 vCPUs (AMD EPYC)."]}